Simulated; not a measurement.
{"formula": "EuFeOSe", "space_group": "P4/nmm", "property": "relaxed structure and formation energy", "method": {"name": "r²SCAN", "program": "dft", "known_error": "On magnetic metals in our tests, it missed measured formation enthalpies by 0.08 eV per atom and volumes by 2% on average. Its competing phases and elements may have used any of our builds. Put on one zero, their energies agreed within 0.13 meV per atom in nine of ten, but about one magnetic run in fifty ended in another state."}, "notes": ["A learned potential took the relaxation's first steps, and DFT finished it. No distortion of lower symmetry was looked for, except any that an order of spins or orbitals brings, so the crystal may be unstable against one.", "The hull is built from a list of measured and predicted phases of these elements, in the same method. Most of those were relaxed by a learned potential and then loosely by DFT, which in a few left the potential's cell as it was.", "In our tests the cohesive energies of 22 transition metals missed by 0.4 eV per atom on average, and a compound carries its elements' errors in proportion.", "r²SCAN can make the volume of a compound of divalent Eu 5% too small. It also binds trivalent Eu too weakly, by about 0.6 eV for each Eu atom beyond its usual error, in our test against measurement.", "In square sheets of Fe in tetrahedra, r²SCAN gives moments that are too large, and often a gap. Real crystals with such sheets are mostly metals, with smaller moments or, as in FeSe and LiFeAs, no magnetic order.", "r²SCAN can give a metal moments that are too large, or that the real one lacks, and can choose the wrong order.", "r²SCAN puts the magnetic metals Cr, Fe and Co too low in energy beside many of their compounds, so this crystal's energy above the hull may be too high."], "caution": "Some of these results are doubtful; see the notes after them.", "values": {"formation_energy_eV_per_atom": -1.832, "energy_above_hull_meV_per_atom": 51, "cohesive_energy_eV_per_atom": 4.89, "band_gap_eV": 0.0, "states_at_fermi_level_per_eV_per_atom": 0.9, "unenhanced_sommerfeld_coefficient_mJ_per_K2_per_mol_of_atoms": 2.12, "density_g_per_cm3": 7.06, "volume_Å3_per_atom": 17.8, "magnetic_order": "ferrimagnetic", "kind_of_order_is_decided_in_this_method": true, "net_moment_μB_per_formula_unit": 3.0, "dimensions_of_bonding": 3, "is_polar": false, "nearest_neighbours_Å": {"Eu–O": 2.28, "Fe–Se": 2.53}, "neighbours": {"Eu": "4 O at 2.28 Å and 4 Se at 3.34 Å [EuO₄Se₄ square antiprism]", "Fe": "4 Se at 2.53 Å and 4 Fe at 2.78 Å [FeSe₄ tetrahedron, angles 102 to 113°]", "O": "4 Eu at 2.28 Å", "Se": "4 Fe at 2.53 Å and 4 Eu at 3.34 Å"}, "shortest_distances_of_other_pairs_Å": {"Eu–Eu": 3.61, "Eu–Fe": 3.98}, "lowest_mixture_of_other_formulas": [{"formula": "EuSe", "space_group": "Fm-3m", "share_of_atoms": 0.5, "formation_energy_eV_per_atom": -2.331, "structure_is_from": "the Materials Project"}, {"formula": "Fe3O4", "space_group": "Fd-3m", "share_of_atoms": 0.438, "formation_energy_eV_per_atom": -1.639, "structure_is_from": "the Materials Project"}, {"formula": "Fe", "share_of_atoms": 0.062}], "energy_above_that_mixture_meV_per_atom": 51}, "structure": {"origin_choice": 2, "cell": {"a": 3.928, "c": 9.228}, "sites": [["Eu", "2c", 0.25, 0.25, 0.3746], ["Fe", "2a", 0.75, 0.25, 0], ["O", "2b", 0.75, 0.25, 0.5], ["Se", "2c", 0.25, 0.25, 0.8272]], "relaxed_in": "r²SCAN", "before_relaxation": {"source": "a guess, made by putting other elements into another crystal's structure, and relaxing or resizing it with learned potentials", "space_group": "P4/nmm", "origin_choice": 2, "cell": {"a": 3.93, "c": 9.299}, "sites": [["Eu", "2c", 0.25, 0.25, 0.3758], ["Fe", "2a", 0.75, 0.25, 0], ["O", "2b", 0.75, 0.25, 0.5], ["Se", "2c", 0.25, 0.25, 0.8269]]}}, "notes_on_the_results": {"notes": ["The states at the Fermi level are averaged over about 0.1 eV. Its bands overlap so little that this average may be what gives it most of them, so they and the Sommerfeld coefficient are only rough.", "Through its 4 O and 4 Se, Eu shares faces with 4 Eu, edges with 4 Eu and 4 Fe, and corners with 4 Eu and 8 Fe. Through its 4 Se, Fe shares edges with 4 Eu and 4 Fe, and corners with 8 Eu and 4 Fe (Fe–Se–Fe 102°).", "The formation energy is relative to distorted bcc Eu (antiferromagnetic in r²SCAN), ferromagnetic bcc Fe, O₂ molecules and trigonal Se.", "Learned potentials relaxed some other structures of this formula and put them higher, and DFT didn't calculate them. The nearest is in space group Cmc2_1, and is estimated to lie about 65 meV per atom higher.", "The relaxed crystal is itself among the listed phases, one built by analogy with a form of EuCuOSe.", "Its Eu has a moment of about 6 μB, which marks it as trivalent, or nearly so. The real trivalent ion has no moment in its ground state, since its orbital moment, which is left out here, cancels its spin. r²SCAN also puts its one empty majority-spin 4f level at or just above the Fermi level, which closes any real gap or makes it far too narrow.", "It has no gap, as the valence and conduction bands overlap, by at least 0.13 eV. r²SCAN puts europium's filled 4f states too high, which often closes a gap, and then makes its magnetic order unreliable."]}, "run_times": {"relaxation_and_ground_state": ["The learned potential PET-OMat, first guess at the structure, which DFT may not use (8 atoms): 10 s on 4 vCPUs (AMD EPYC).", "r²SCAN single point, 13 runs (spin-polarised): from 7 s to 63 s (both of those: 8 atoms, 100 k-points, light settings) on 4 vCPUs (Intel Xeon), summing to 5.6 min.", "r²SCAN single point, 6 runs (16 atoms, 128 k-points, spin-polarised, light settings): 15 to 25 s each on 16 vCPUs (Intel Xeon), summing to 1.9 min.", "r²SCAN relaxation, 4 runs (spin-polarised): from 8 s (8 atoms, 256 k-points, 7 steps) to 61 s (16 atoms, 128 k-points, 11 steps) on 16 vCPUs, summing to 2.6 min.", "r²SCAN single point (8 atoms, 256 k-points, spin-polarised, light settings): 2.2 min on 4 vCPUs (Intel Xeon).", "r²SCAN single point with band energies (8 atoms, 600 k-points, bands at 160 k-points, spin-polarised): 8 s on 16 vCPUs (AMD EPYC).", "r²SCAN single point with band energies (8 atoms, 600 k-points, bands at 3 k-points, spin-polarised): 49 s on 4 vCPUs (Intel Xeon).", "Together these used 1.8 vCPU-hours."]}}